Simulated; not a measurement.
{"formula": "MnReF6", "space_group": "R-3", "property": "magnetic ordering temperature, exchange couplings and magnons", "method": {"name": "r²SCAN+U (U = 1.7 eV on Mn) fit to collinear orders' energies, with a classical Monte Carlo", "program": "The DFT code and UppASD 6.0.2", "known_error": "On oxides and fluorides with a U it was mostly too low, and came within a quarter of the measured ordering temperature for 7 of 9 in our first test but only 1 of 11 in a second, where it gave 0.1 to 2 times the measured one, and it was far too high for a ferromagnetic iodide."}, "notes": ["The couplings are from the energies of collinear orders, with the relaxed crystal held. 15 runs were made, in cells of up to 32 atoms. The k-meshes have 24 to 98 points.", "In a ferrimagnet the Curie–Weiss temperature describes only the susceptibility far above the transition, and says little about the transition itself.", "The Curie–Weiss temperature is much rougher than an ordering temperature, and can have the wrong sign where couplings compete.", "A coupling's neighbours are the number of such pairs that an atom of its first site has, on average.", "With a U the couplings and magnons may still be too strong. Classical spins order too low, which can hide that in the temperature.", "The values leave out spin–orbit coupling.", "The remaining notes are on the crystal's structure and ground state.", "With spin–orbit coupling a gap in r²SCAN+U is usually too narrow, so it needn't be nearer the real one than the gap without.", "The magnetic orders were compared without spin–orbit coupling, which is strong on Re, and can change which is lowest.", "r²SCAN+U can choose the wrong magnetic order, or give one to a crystal that really has none."], "caution": "The crystal's structure or ground state is in some doubt; see the notes after the results.", "values": {"curie_temperature_K": 106, "mean_field_temperature_K": 147, "curie_weiss_temperature_K": -135, "model_keeps_the_order": true, "magnon_bandwidth_meV": 26, "spin_wave_stiffness_meV_Å2": 183, "exchange_stiffness_pJ_per_m": 1.3, "mean_spins_with_what_they_induce_μB": {"Mn": 5.0, "Re": 3.0}, "chief_couplings": [{"pair": "Mn–Re", "distance_Å": 3.85, "neighbours": 6, "spins": "opposed", "J_meV": -6.43}, {"pair": "Mn–Mn", "distance_Å": 5.66, "neighbours": 6, "spins": "parallel", "J_meV": -0.17}]}, "structure": {"cell": {"a": 5.232, "c": 14.343}, "sites": [["Mn", "3a", 0, 0, 0], ["Re", "3b", 0, 0, 0.5], ["F", "18f", 0.0142, 0.3799, 0.2466]], "relaxed_in": "r²SCAN+U (U = 1.7 eV on Mn)", "starting_structure": "a calculated one, made by putting other elements into a structure from the Materials Project or the Crystallography Open Database and relaxing it with the learned potential PET-OMat"}, "ground_state": {"method": "r²SCAN+U", "program": "dft", "energy_above_hull_meV_per_atom": 0, "magnetic_order": "ferrimagnetic"}, "notes_on_the_results": {"notes": ["They are fitted to E = −Σ J e·e over pairs of unit vectors, so a positive J favours parallel spins. There are 7 couplings, out to 7.2 Å, which take in those of longer bonds. Of the couplings, 5 are too small to tell from none, and taken as none. The fit misses the energies by 0.19 meV per spin, where those energies span 39 meV per spin.", "All of one atom's couplings add up to: Mn +37.5, Re +38.6 meV. In such a sum each counts as positive where it favours this order. In the model, parallel spins lie 39 meV per spin above this order, with the structure held.", "In the model this order is stable against every small turn, so no spiral, canting or other order lies lower.", "The magnons are from linear spin-wave theory without anisotropy. Their stiffness is the geometric mean of three principal values that run from 170 to 210 meV Å².", "With the same couplings, quantum spins that all had one S would have mean-field and Curie–Weiss temperatures (S + 1)/S times as large as these classical ones. But the model's moments differ in size, and if the real spins do too, no such factor holds.", "The remaining notes are on the crystal's structure and ground state.", "The crystal has moments on Re, which has no U, and in our tests on such compounds the gap in r²SCAN+U was typically a third of HSE06's."]}, "run_times": {"this_property": ["r²SCAN+U single point, 5 runs (spin-polarised): from 8 s (8 atoms, 98 k-points) to 21 s (16 atoms, 49 k-points) on 4 vCPUs (Intel Xeon), summing to 64 s.", "r²SCAN+U single point, 10 runs (spin-polarised): from 6 s (16 atoms, 48 k-points) to 16 s (32 atoms, 24 k-points) on 16 vCPUs, summing to 1.7 min.", "UppASD, classical Heisenberg Monte Carlo temperature scan with the model's ground state and spin waves (2 spins and 9 couplings per cell, supercells of some thousands of spins): 18 s on 16 vCPUs (AMD EPYC).", "Together these used 37 vCPU-minutes."]}}